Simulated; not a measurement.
{"step": "MoO2Br2* + H* → MoO2Br* + HBr*", "face": "Mo(110)", "about": "Part of a network of reactions for the thermal atomic layer deposition of Mo on itself. The slab was cut from the crystal at rev-vdW-DF2's lattice (a = 3.149 Å), and is 6.7 Å thick, with its lowest 50% of atoms held. In rev-vdW-DF2's tests of this slab with Cl, CO and an adatom, a finer k-mesh than the energies' moved an energy of adsorption by up to 0.03 eV (1.5%), a wider cell (where the site was the same) by 0.02 eV (0.8%), and more held layers by 0.02 eV (0.9%), where the percentages are of those energies' mean size. ", "method": "Plane-wave PAW DFT in our DFT code. rev-vdW-DF2 made the structures and vibrations, from starts that learned potentials proposed, and r²SCAN+rVV10, optB88-vdW and RPBE are single points on those structures. optB88-vdW is close kin to rev-vdW-DF2, so their agreement shows little. RPBE has no dispersion, so it binds large fragments too weakly, to the slab and to each other. A star marks what is adsorbed. Energies are electronic, with no zero-point energy unless they say so. PET-MAD ran with D3 dispersion. The slab is Mo64, with its lowest 32 atoms held, in a cell of 1.12 nm² by 25 Å, with a dipole correction. Its k-mesh is 2×2 shifted for structures and 3×3 for energies, which are extrapolated from a Gaussian smearing of 0.2 eV. Each energy had a search for lower electronic states. rev-vdW-DF2's also tested for a magnet, and the other methods have spin only where it found one. In a bond or a structure the slab's atoms are marked (s) and the layer's (l), and z is from the slab's highest atom under the layer alone. Atoms count as bonded within 1.22 times the sum of their covalent radii plus 0.1 Å, and hollows of different stacking aren't told apart. Wavenumbers are with the slab held still, so by the reduced mass the stretch of a bond to one of its atoms is too low, by up to about half where that atom is much the lighter. The layer is held still too, so the stretch of a heavy atom's bond to one of its light atoms can be several times too low. The layer's copies are spectators, and whatever the equation names is added to them. Every structure has that same count, which stay whole on the slab but are arranged anew, and its energy is taken against the layer alone, as its own search arranged it, which needn't be the lowest way. What is added can squeeze the spectators into the rest of a small cell, which can cost more than on a wide face at this coverage. Only a metal atom that is added, bare or in a complex, may bond to spectators, and not if one of its ligands is their like. Any other bond to one counts as another species, and so as another step. Whether such a layer would form, or last at a process's temperature, isn't tested here. Each reactant and product is at its lowest found, in a cell of its own with the whole layer. But MoO2Br2* was sought by landing the free molecule, so a lower form may lie behind a barrier. A path may pass through such a form, and the values still count from the given one.", "the_layer_alone_in_rev-vdW-DF2": {"copies_by_their_bonds": {"H to 3 Mo": 12}}, "search": "The learned potential PET-MAD began 36 scans and 80 guesses with the bonds half made, tried tops in 32 further arrangements of the spectators, and refined the lowest. DFT tried 2 of its lowest paths, and a lower one may exist. Moves between sites, of the spectators too, are taken to be faster than the step.", "known_errors": ["Against 15 barriers of small molecules on Ru, Rh, Ir and NiAl, derived from measurements (three are those of functionals that match molecular beams, one of them RPBE), the mean absolute error was 0.41 eV (46% of the mean size) in rev-vdW-DF2, 0.50 (55%) in r²SCAN+rVV10, 0.35 (39%) in optB88-vdW and 0.16 (18%) in RPBE. On average rev-vdW-DF2 put the 7 from the gas 0.56 eV (77%) too low, the 5 splittings on the surface 0.29 eV (31%) too low and the 3 recombinations 0.28 eV (22%) too high. In rev-vdW-DF2, 29 differences between them of over 0.2 eV (0.87 on average) were 58% off, and 86% had the right sign. So rev-vdW-DF2 missed our pass mark (0.2 eV and 25%, with differences under 50% off and 85% right in sign). RPBE met it. Trends between faces are barely tested. No measured case had a halogen, a precursor or a large ligand, or was on Mo or a silicide.", "In all 26 whole reactions that were checked against tabulated enthalpies (of metal halides, carbonyls and RuO₄), all four methods put the way from the gaseous precursor to the film too far uphill, by a mean 1.6 to 1.9 eV a molecule (47% to 57% of the mean size). Their spread doesn't show this error, and how it's shared among the steps is unknown.", "That check is of clean faces. Among spectators only two values were checked, water's binding among O on Ru and CO's barrier to burning among O on Rh (with 0.44 of a layer, against the measured 0.5), and the mean absolute error was 0.18 eV (20% of the mean size) in rev-vdW-DF2, 0.33 (37%) in r²SCAN+rVV10, 0.18 (21%) in optB88-vdW and 0.27 (30%) in RPBE. These are too few for a pass.", "A lower arrangement may exist. A fragment that is no step's reactant has seldom had such a start.", "Of 161 random states and tops on covered faces, a search twice as long from another seed found one lower by over 0.1 eV for 29 (18%), by 1.12 eV at most, and only a higher one for 25. It found one for 1 of the 2 that had none.", "In 14 random cases with no spin in the narrower cells, VASP's r²SCAN+rVV10 gave the saddles' heights over their two ends within 0.008 eV of this program's on average (1.0% of their mean size), and 0.04 eV at worst."], "outcome": "On the lowest proposed path DFT couldn't converge this step's saddle, so the barrier is only an estimate, which may be too high or too low. The top is no stationary point: DFT relaxed it with its reacting coordinates held where PET-MAD's path was highest, and with springs on any other bond within the adsorbate that was about to part. ", "in_rev-vdW-DF2": {"apart": {"MoO2Br2*": "Mo to 4 Mo; Br to 2 Mo; O to 2 Mo; O to 3 Mo", "H*": "H to 3 Mo"}, "at_the_top": {"bonds_to_the_slab_Å": {"Mo1–Mo(s)": [2.29, 2.69, 2.89, 3.44], "Br2–Mo(s)": [2.95, 3.13], "O4–Mo(s)": [2.08, 2.14], "O5–Mo(s)": [2.11, 2.16, 2.18]}, "own_bonds_Å": {"Mo1–Br2": 2.59, "Mo1–O4": 1.98, "Mo1–O5": 2.09, "Br3–H6": 1.43}, "bader_charge_e": -1.66, "bader_charges_e": {"Mo1": 1.0, "Br2": -0.5, "Br3": -0.15, "O4": -1.04, "O5": -1.08, "H6": 0.11}, "work_function_eV": {"the_layer_alone": 4.84, "with_it": 5.02}, "to_the_nearest_spectators_Å": ["H6–H(l) 2.06", "O4–H(l) 2.36", "O4–H(l) 2.69"]}}, "notes": ["The clean face's top is no saddle.", "Where a top lies below the reactants or the products, the barrier is only the rise to the higher of those."], "doubts": ["Some of these results are doubtful; see the notes after them."], "notes_on_the_results": {"doubts": ["On PET-MAD 9 of 56 starts of MoO2Br2* broke up, so it may split where it reaches the slab, as most of those starts put it in a ready hole in the layer. Its state is only the lowest that stayed whole.", "On PET-MAD 97 of 112 starts of MoO2Br2* on the clean face broke up, so it may split as it lands. Its state is only the lowest that stayed whole."]}, "run_times": ["a search for a fragment's layers with the learned potential PET-MAD (90 atoms): 822 s on 16 vCPUs (AMD EPYC).", "anneals by molecular dynamics, and relaxations with a learned potential, and not DFT (76 atoms): 95 s on one shared H100.", "relaxations with a learned potential, and not DFT (76 atoms): 1 s on one shared H100.", "rev-vdW-DF2 relaxation of a slab in our DFT code, 4 runs (76 atoms): 32 to 35 s each on 16 vCPUs (AMD EPYC).", "rev-vdW-DF2 single point on a slab in our DFT code, with a search for lower electronic states, 4 runs (76 to 82 atoms): 19 to 528 s each on 16 vCPUs (AMD EPYC, Intel Xeon).", "a search for a fragment's poses with the learned potential PET-MAD (69 atoms): 492 s on 16 vCPUs (AMD EPYC).", "a search for a step's saddles with the learned potential PET-MAD, 2 runs (70 to 82 atoms): 1,899 to 3,114 s each on 16 vCPUs (AMD EPYC).", "a search for a fragment's poses among spectators with the learned potential PET-MAD (81 atoms): 533 s on 16 vCPUs (AMD EPYC).", "rev-vdW-DF2 search for a saddle and its ends in our DFT code, with the learned potential PET-MAD choosing the steps (82 atoms): 3,611 s on 16 vCPUs (AMD EPYC).", "r²SCAN+rVV10 single point on a slab in our DFT code, with a search for lower electronic states, 2 runs (76 to 82 atoms): 164 to 403 s each on 16 vCPUs (AMD EPYC, Intel Xeon).", "optB88-vdW single point on a slab in our DFT code, with a search for lower electronic states, 2 runs (76 to 82 atoms): 36 to 52 s each on 16 vCPUs (AMD EPYC).", "RPBE single point on a slab in our DFT code, with a search for lower electronic states, 2 runs (76 to 82 atoms): 33 to 56 s each on 16 vCPUs (AMD EPYC, Intel Xeon).", "rev-vdW-DF2 force constants of an adsorbate by finite differences in our DFT code (82 atoms): 776 s on 16 vCPUs (Intel Xeon)."]}